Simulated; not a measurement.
{"material": "amorphous Ge₂₀P₁₂In₈Se₆₀", "family": "infrared chalcogenide glasses", "design": {"base": "Se", "second": "Ge", "second_percent": 20, "third": "P", "third_percent": 12, "fourth": "In", "fourth_percent": 8}, "nominal_atomic_percent": {"Ge": 20.0, "In": 8.0, "P": 12.0, "Se": 60.0}, "method": "One cell of this glass, which learned potentials quenched from the melt and DFT then relaxed. One cell's values scatter about the glass's. The melts were cooled under a load, which was chosen to bring six trial glasses near their measured densities. So fast a quench leaves more disorder than a real glass has, and the composition may really crystallise or unmix. VASP then calculated the cells in r²SCAN+rVV10 at one k-point, without spin. A cell counts as relaxed if no force is over 0.15 eV/Å. A learned potential proposes how the ions follow a strain or a field, and directions in which it slides are pinned. That can leave one cell's modulus a fifth too high. The moduli are Voigt's averages, an upper bound. Neighbours are counted within 0.4 Å of the sum of their covalent radii but not across four-membered rings, and their means are over the atoms. The mean bond length averages each kind of bond's median. The formation energy is from the elements' crystals and molecules, whose runs had their own cutoff and k-meshes, with no correction. The electrons' responses are plain r²SCAN's. The spectrum is of independent electrons on a finer mesh, with the empty bands raised by HSE06's shift. Tauc's line is fitted where α is 100,000 to 400,000 per cm. The index is at 1550 nm, from that spectrum alone. The index leaves out the defects' absorption, below the Tauc gap or under 0.25 eV in r²SCAN. A nearly gapless cell's index can be a fifth from the others'.", "check_against_measurements": {"summary": "Against measurements on chalcogenide films and glasses, this method's mean error, and its root-mean-square error in a change, were: density 3% low and 4% (32 cases, and 1 with no value); Young's modulus 14% low and 20% (32 cases); index 7% high and 11% (18 cases); dielectric constant κ 4% high and 24% (8 cases, and 2 with no value); Tauc gap 22% low and 29% (27 cases). Over amorphous materials of all sorts, they were 1% high and 2% for 50 bond lengths, and 1% high and 13% for 53 coordination numbers. Between like materials the Tauc gap did no better than predicting no change. There were too few cases to judge dielectric constant κ. No formation energy or thermal conductivity was compared.", "properties": {"density": {"bar": "met", "least_change_taken_as_resolved": "10%"}, "Young's modulus": {"bar": "missed, with an error in a change of 20%, against a bar of 13% and 44% for predicting no change", "least_change_taken_as_resolved": "22%"}, "refractive index": {"bar": "missed, with an error in a change of 11%, against a bar of 3.5% and 22% for predicting no change", "least_change_taken_as_resolved": "13%"}, "mean bond length": {"bar": "missed, with an error in a change of 2.7% among films, against a bar of 2% and 22% for predicting no change", "least_change_taken_as_resolved": "4%"}, "mean coordination number": {"bar": "missed, with an error in a change of 13% (15% among films), against a bar of 10% and 69% for predicting no change", "least_change_taken_as_resolved": "17%"}}, "failed": {"Tauc gap, between like materials": "an error in a change of 29%, against a bar of 9% and 24% for predicting no change"}}, "atoms_in_the_cell": {"Ge": 20, "In": 8, "P": 12, "Se": 60}, "density_g_per_cm3": 4.341, "youngs_modulus_gpa": 19.736, "mean_coordination": 2.86, "mean_bond_length_angstrom": 2.45, "formation_energy_ev_per_atom": -0.213, "static_dielectric_constant": 10.899, "refractive_index": 2.626, "tauc_gap_ev": 1.622, "bulk_modulus_gpa": 16.691, "shear_modulus_gpa": 7.574, "electronic_dielectric_constant": 6.7, "hse06_gap_between_levels_at_gamma_ev": 1.501, "failures": [], "structure_from_the_learned_potential": {"cubic_cell_side_angstrom": 14.125, "positions_angstrom": {"Ge": [[5.064, 9.62, 2.44], [10.927, 0.579, 0.923], [6.49, 13.431, 12.291], [2.336, 7.909, 9.039], [10.38, 8.21, 11.303], [10.101, 7.877, 5.366], [7.144, 4.635, 10.905], [6.646, 4.031, 7.315], [3.651, 2.512, 12.156], [6.635, 12.495, 1.161], [3.496, 10.742, 11.086], [8.945, 6.632, 8.445], [3.958, 10.89, 8.132], [1.003, 11.064, 5.161], [0.905, 6.123, 3.438], [8.719, 0.779, 7.394], [8.589, 0.072, 3.671], [1.64, 8.93, 2.43], [7.431, 8.3, 3.986], [7.299, 5.686, 13.802]], "In": [[0.433, 2.726, 3.866], [11.879, 6.797, 2.527], [1.914, 3.813, 0.705], [12.003, 11.483, 13.267], [1.134, 1.833, 8.543], [14.117, 9.051, 11.096], [0.979, 4.786, 10.986], [0.743, 0.32, 0.51]], "P": [[10.73, 0.379, 12.054], [0.837, 5.18, 7.369], [1.619, 13.531, 5.199], [9.139, 6.922, 0.545], [8.123, 13.243, 10.484], [3.622, 0.08, 6.18], [3.385, 12.238, 12.949], [6.812, 3.129, 4.0], [9.347, 8.687, 13.341], [13.653, 13.938, 5.933], [9.205, 1.081, 10.621], [1.27, 12.791, 12.563]], "Se": [[9.776, 1.833, 2.557], [13.725, 13.88, 8.132], [4.534, 12.076, 6.152], [3.163, 1.555, 0.321], [12.628, 13.17, 1.466], [6.885, 6.394, 7.326], [3.495, 8.626, 0.98], [13.51, 4.145, 8.782], [9.284, 4.753, 9.846], [2.848, 8.394, 11.361], [11.269, 2.161, 13.269], [9.66, 13.19, 13.574], [8.796, 6.361, 4.036], [6.664, 11.234, 13.25], [8.664, 12.174, 2.42], [1.793, 3.336, 6.411], [6.579, 0.545, 0.229], [2.865, 5.101, 12.862], [5.828, 5.648, 1.579], [10.968, 6.701, 7.208], [10.584, 0.738, 8.862], [8.687, 8.603, 9.671], [6.316, 6.651, 11.835], [6.948, 13.808, 8.615], [3.852, 8.623, 7.416], [12.771, 12.024, 5.301], [3.515, 0.621, 8.314], [7.607, 3.484, 12.924], [5.658, 3.349, 2.014], [4.773, 11.985, 2.555], [4.251, 13.778, 11.48], [11.678, 10.137, 10.827], [0.502, 10.736, 13.279], [12.51, 13.468, 11.379], [0.91, 11.104, 2.649], [5.774, 3.324, 9.454], [13.571, 6.666, 12.228], [11.813, 8.823, 4.085], [1.96, 0.544, 3.311], [2.662, 5.515, 8.908], [1.74, 7.975, 4.618], [2.589, 4.523, 3.131], [5.106, 8.31, 4.432], [5.567, 10.731, 9.91], [0.267, 7.214, 1.357], [13.743, 2.73, 1.246], [8.683, 3.016, 6.589], [8.482, 9.574, 5.696], [6.368, 0.861, 4.01], [1.29, 2.139, 11.219], [7.257, 9.083, 1.729], [0.122, 8.389, 8.575], [9.504, 13.427, 5.717], [10.898, 5.499, 0.554], [12.554, 1.509, 5.103], [10.995, 9.493, 0.552], [13.105, 5.113, 4.324], [11.508, 6.088, 11.096], [5.132, 3.702, 5.51], [2.052, 11.574, 9.377]]}}, "structure_relaxed_by_dft": {"cubic_cell_side_angstrom": 14.197, "positions_angstrom": {"Ge": [[5.123, 9.932, 2.452], [10.433, 0.162, 1.243], [6.614, 13.476, 12.318], [2.347, 7.94, 8.99], [10.588, 8.35, 11.427], [10.245, 7.763, 5.282], [7.166, 4.844, 10.964], [6.66, 4.224, 7.371], [3.824, 2.258, 12.319], [6.677, 12.705, 1.182], [3.654, 10.757, 10.952], [9.063, 6.731, 8.534], [4.053, 10.914, 7.998], [1.054, 11.066, 5.387], [0.808, 5.837, 3.443], [8.729, 0.936, 7.556], [8.513, 0.299, 3.899], [1.797, 8.763, 2.682], [7.567, 8.543, 3.955], [7.262, 5.832, 13.907]], "In": [[0.1, 2.491, 3.538], [12.047, 7.461, 1.957], [1.956, 3.617, 0.63], [12.255, 11.651, 13.377], [1.115, 1.774, 8.586], [0.142, 9.045, 11.238], [1.131, 4.743, 11.1], [0.376, 0.357, 13.96]], "P": [[10.719, 0.332, 12.292], [0.693, 5.094, 7.5], [1.535, 13.546, 5.293], [9.12, 7.03, 0.57], [8.168, 13.354, 10.488], [3.543, 0.065, 6.168], [3.419, 12.25, 12.815], [6.749, 3.291, 4.081], [9.476, 8.766, 13.452], [13.647, 13.875, 6.051], [9.264, 1.077, 10.783], [1.333, 12.643, 12.24]], "Se": [[9.843, 1.976, 2.982], [13.798, 13.84, 8.251], [4.563, 12.187, 6.052], [3.017, 1.227, 0.278], [12.871, 13.162, 1.295], [6.979, 6.594, 7.438], [3.625, 8.612, 1.177], [13.562, 4.062, 9.045], [9.326, 4.85, 9.945], [2.984, 8.424, 11.272], [10.722, 1.987, 13.709], [9.734, 12.698, 13.068], [8.719, 6.462, 3.97], [6.662, 11.336, 13.395], [8.483, 12.367, 2.718], [1.542, 3.298, 6.456], [6.821, 0.621, 0.115], [2.985, 5.056, 12.975], [5.749, 5.75, 1.588], [11.037, 6.673, 7.219], [10.627, 0.789, 8.986], [8.895, 8.72, 9.787], [6.376, 6.872, 11.929], [6.869, 0.108, 8.818], [3.823, 8.625, 7.307], [12.831, 11.927, 5.452], [3.549, 0.689, 8.284], [7.587, 3.666, 12.977], [5.711, 3.429, 2.036], [4.633, 12.261, 2.343], [4.372, 13.826, 11.422], [11.945, 10.273, 11.003], [0.672, 10.725, 13.322], [12.777, 13.959, 11.643], [1.093, 10.95, 2.882], [5.739, 3.592, 9.509], [13.723, 6.65, 12.317], [12.28, 8.419, 4.324], [1.714, 0.344, 3.338], [2.621, 5.528, 8.887], [1.784, 7.559, 4.75], [2.515, 4.256, 3.095], [5.326, 8.959, 4.617], [5.717, 10.739, 9.727], [0.471, 7.152, 1.365], [13.714, 2.747, 0.837], [8.677, 3.143, 6.657], [8.89, 9.702, 5.547], [6.255, 1.045, 4.113], [1.491, 2.064, 11.246], [7.267, 9.241, 1.665], [0.121, 8.47, 8.68], [9.283, 13.521, 5.934], [10.824, 5.559, 0.728], [12.515, 1.329, 5.214], [11.036, 9.63, 0.68], [13.053, 4.802, 4.105], [11.669, 6.219, 11.149], [5.08, 3.936, 5.609], [2.19, 11.642, 9.278]]}}, "run_times": ["melt and quench on a learned NEP in LAMMPS, and an anneal on PET-MAD-S 1.6, 6 runs (100 atoms): 1,306 to 1,534 s each on 4 vCPUs (AMD EPYC).", "r²SCAN+rVV10 relaxation in VASP, 6 runs (100 atoms): 465 to 1,282 s each on 16 vCPUs (AMD EPYC, Intel Xeon).", "r²SCAN response to a field in VASP, 4 runs (100 atoms): 1,567 to 2,418 s each on 16 vCPUs (AMD EPYC).", "r²SCAN+rVV10 force constants in VASP, 4 runs (100 atoms): 600 to 730 s each on 16 vCPUs (AMD EPYC).", "r²SCAN+rVV10 elastic constants in VASP, 5 runs (100 atoms): 792 to 1,096 s each on 16 vCPUs (AMD EPYC).", "HSE06 levels in VASP, 4 runs (100 atoms): 177 to 278 s each on 16 vCPUs (AMD EPYC, Intel Xeon).", "r²SCAN optical spectrum in VASP, 4 runs (100 atoms): 425 to 1,010 s each on 16 vCPUs (AMD EPYC, Intel Xeon).", "r²SCAN+rVV10 elastic constants in VASP, with no result: 1,158 s on 16 vCPUs (AMD EPYC)."]}